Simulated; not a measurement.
{"formula": "Zn3SeS2", "space_group": "Cc", "property": "point defect", "of": {"defect": "Ce on Zn's site", "site": ["Zn", "4a", 0.0152, 0.2437, 0.5009]}, "method": {"name": "HSE06 supercell at one k-point, with the atoms held where r²SCAN left them after a search in PBEsol, and corrected for its size", "program": "VASP 6.6.1, with our DFT code for the band gap and the permittivities, and pydefect 0.10.1 for the correction", "known_error": "Levels of a 4f shell weren't checked against measurement, but in r²SCAN Eu's lay 1.1 and 2.9 eV nearer the valence band, in two crystals, than an empirical model of spectra puts them."}, "notes": ["Charges from +2 to 0 were calculated, in a supercell of 48 atoms whose images lie 10.3 Å apart. There, at one mean-value k-point, away from Γ, VASP relaxed twelve defect structures with PBEsol, and then, with r²SCAN, the best at each charge that the defect held. A relaxation stops, often at its first step in the second functional, once it is predicted to gain under 4 meV more in the first or 8 meV in the second, and that gain is counted. One that runs out of steps may have up to 50 meV left. The size correction (after Kumagai and Oba) uses a static permittivity of 8.9. Of three sites it is on the one that is lowest at a charge of +2, by 0.31 and 0.42 eV in PBEsol. Its other charges were started only there, and on another site its levels may differ.", "Where Ce has a partly filled d or f shell, its levels are less sure, since its structures and spins come from semilocal functionals, and a hybrid too can misplace such a shell. Spin–orbit coupling is left out, though it is strong in the f shell of Ce.", "Only the nearest neighbours are listed, so longer bonds may be left out.", "The remaining notes are on the crystal's structure and ground state.", "The gap in r²SCAN is typically 20 to 30% too narrow, by our tests."], "caution": "Some of these results are doubtful; see the notes after them.", "structure": {"cell": {"a": 6.712, "b": 11.63, "c": 6.71, "beta": 109.46}, "sites": [["Zn", "4a", 0, 0.0828, 0], ["Zn", "4a", 0.0152, 0.2437, 0.5009], ["Zn", "4a", 0.0183, 0.4102, 0.0132], ["Se", "4a", 0.386, 0.0848, 0.1288], ["S", "4a", 0.3857, 0.2524, 0.6301], ["S", "4a", 0.3865, 0.417, 0.1297]], "relaxed_in": "r²SCAN", "starting_structure": "a calculated one from the Alexandria database"}, "values": {"host_band_gap_eV": 2.98, "stable_charges": [1, 0], "further_charges_may_be_stable": true, "transition_levels": [{"charges": "+1/0", "above_valence_band_eV": null, "below_conduction_band_eV": null}]}, "ground_state": {"method": "r²SCAN", "program": "our DFT code", "energy_above_hull_meV_per_atom": 6, "magnetic_order": "none"}, "notes_on_the_results": {"notes": ["VASP then ran HSE06 on three of the defect's structures and on the perfect cell, with the atoms held. Those are the states that were stable in r²SCAN or might become so, with any other spin that lay lowest in PBEsol but that neither of the two could hold, and the hybrid hasn't tested any other charge. The valence-band top is the perfect cell's highest level, moved by r²SCAN's step from its k-point to the true top, and the gap of 3.0 eV is HSE06's by our DFT code.", "As the Fermi level rises through the gap, the defect's charge goes from +1 to 0. (+1/0) isn't settled: at a charge of 0, a further electron may well be held like the one before it, but this method can't show by how much. It isn't known whether the defect can turn negative.", "Counting from the valence-band top, the study from r²SCAN's energies, in the same gap, has (+2/+1) at 0.06 eV; (+1/0) not settled.", "At a charge of +1, with one unpaired electron and 98% of the atoms' spin on one Ce, it has 3 S at 2.69 Å and 1 Se at 3.08 Å, where Zn had 3 S at 2.35 Å and 1 Se at 2.44 Å, and lies 0.9 Å off the site.", "These further numbers aren't settled. By HSE06's own states, at +2, +1 and 0, (+1/0) lies 0.46 eV inside the conduction band.", "HSE06 often makes so wide a gap too narrow, by a few tenths of an eV or, in the widest, by over 2 eV, so levels may lie further from one edge or both than is given, and one just inside the true gap may be missed."]}, "run_times": {"this_property": ["Our DFT code, r²SCAN single point (12 atoms, 36 k-points): 7 s on 4 vCPUs (Intel Xeon 6975P-C).", "Our DFT code, HSE06 single point with band energies (12 atoms, 36 k-points, bands at 1 k-point): 80 s on 16 vCPUs (AMD EPYC).", "Our DFT code, r²SCAN single point with band energies (12 atoms, 100 k-points, bands at 4 k-points): 27 s on 4 vCPUs (AMD EPYC).", "Our DFT code, r²SCAN DFPT Γ-point phonons, permittivity and Born charges with their ground state (12 atoms, 4×4×4 k-mesh, further k-points of its own for the field's response): 79 s on 16 vCPUs (AMD EPYC).", "pydefect, finite-size charge corrections, 11 runs: 2 s each on 4 vCPUs, summing to 22 s.", "Its runs, timed or not, include those on the perfect crystal, and the semilocal search for the defect's structures."]}}